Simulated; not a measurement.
{"formula": "Zn3Fe4Mo6O24", "space_group": "P-1", "property": "Bader charges", "method": {"name": "r²SCAN+U (U = 2.5 eV on Fe and 2.7 eV on Mo), with Bader's analysis of the density", "program": "our DFT code", "known_error": "In our tests on over 100 crystals, our DFT code's and VASP's mean charges of an element differed by 0.01 e in the median, and by about 0.3 e at most, in perchlorates, where our DFT code's match a calculation with all the electrons."}, "notes": ["Sites are numbered by element in the order of the structure's list, and are given only where an element's atoms differ by 0.05 e or more.", "A Bader charge is not an oxidation state: in a salt it's usually smaller, and in an alloy it also counts how the atoms share the space.", "Our own script averages the atoms' charges, and gives any maximum of the density on a bond between two like atoms of a non-metal or metalloid to those atoms.", "The remaining notes are on the crystal's structure and ground state.", "The gap in r²SCAN+U may be too narrow, but a U on Mo or W can also open a gap in a crystal that is really a metal.", "r²SCAN+U can choose the wrong magnetic order, or give one to a crystal that really has none."], "caution": "The crystal's structure or ground state is in some doubt; see the notes after the results.", "values": {"mean_charges_e": {"Zn": 1.42, "Fe": 1.56, "Mo": 2.69, "O": -1.11}, "charges_of_unlike_sites_e": {"Mo1": 2.79, "Mo2": 2.53, "Mo3": 2.75, "O1": -1.22, "O2": -1.09, "O3": -1.01, "O4": -1.11, "O5": -1.07, "O6": -1.19, "O7": -1.02, "O8": -1.11, "O9": -1.15, "O10": -1.14, "O11": -1.04, "O12": -1.17}, "mean_basin_volumes_Å3": {"Zn": 10.3, "Fe": 9.6, "Mo": 11.2, "O": 15.3}}, "structure": {"cell": {"a": 7.084, "b": 8.053, "c": 9.981, "alpha": 102.99, "beta": 104.14, "gamma": 103.19}, "sites": [["Zn", "1a", 0, 0, 0], ["Zn", "2i", 0.2814, 0.7815, 0.2753], ["Fe", "2i", 0.0539, 0.7249, 0.5056], ["Fe", "2i", 0.3764, 0.4473, 0.1084], ["Mo", "2i", 0.1032, 0.5907, 0.8299], ["Mo", "2i", 0.2258, 0.1727, 0.7803], ["Mo", "2i", 0.4026, 0.2271, 0.3929], ["O", "2i", 0.0118, 0.2554, 0.6965], ["O", "2i", 0.0752, 0.5768, 0.6462], ["O", "2i", 0.1315, 0.8124, 0.9185], ["O", "2i", 0.1276, 0.5268, 0.1462], ["O", "2i", 0.1691, 0.9589, 0.6593], ["O", "2i", 0.206, 0.1933, 0.969], ["O", "2i", 0.2373, 0.2696, 0.4903], ["O", "2i", 0.2799, 0.0167, 0.2545], ["O", "2i", 0.3246, 0.5294, 0.9097], ["O", "2i", 0.3631, 0.769, 0.4814], ["O", "2i", 0.4438, 0.3859, 0.3011], ["O", "2i", 0.4953, 0.2751, 0.7959]], "relaxed_in": "r²SCAN+U (U = 2.5 eV on Fe and 2.7 eV on Mo)", "starting_structure": "a calculated one from the Materials Project"}, "ground_state": {"method": "r²SCAN+U", "program": "our DFT code", "energy_above_hull_meV_per_atom": 87, "magnetic_order": "ferrimagnetic", "kind_of_order_is_decided_in_this_method": false}, "notes_on_the_results": {"notes": ["The remaining notes are on the crystal's structure and ground state.", "Started from a learned potential's guess instead, DFT relaxes the crystal into another form, with space group P-1 and 13.06 Å³ per atom, which is 13 meV per atom lower, and which the energy above the hull doesn't count.", "The magnetic order is undecided, since the lowest states are too close to rank with confidence.", "The gap depends on the order: in r²SCAN+U and on the same k-points, another state, with opposed spins and no net moment, has a gap that is 0.05 eV wider."]}, "run_times": {"this_property": ["Our DFT code, r²SCAN+U single point with Bader charges (37 atoms, 96 k-points, spin-polarised): 2.2 min on 16 vCPUs (AMD EPYC)."]}}